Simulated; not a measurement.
{"what": "Modifying a surface, as before an etch: added H, on bare diamond(100), with symmetric dimers (2×1)", "coverage": "2 H atoms in the cell, which is 2.0 per nm², or 1/8 for each (1×1) cell of the unreconstructed face", "series": "The coverage changes, through 2, 4, 8, 12, 16, 20 and 24 in the cell.", "method": "Plane-wave PAW DFT in our DFT code, with a smooth cutoff centred on 570 eV, a Γ-centred 3×3 mesh, a dipole correction, and Gaussian smearing of 0.02 eV, extrapolated to zero. Slabs and gases were relaxed in r²SCAN+rVV10. RPBE, rev-vdW-DF2 and HSE06 are single points on the r²SCAN+rVV10 structures and lattice, and of those only rev-vdW-DF2 has dispersion. The cell keeps the untreated lattice, so a modified layer can be strained. Energies have no zero-point, thermal or spin–orbit terms, and none is a barrier. Each slab's energy had a search for lower electronic states, spin-polarised ones included (a lighter one in HSE06). Each gas is the lowest of a few shapes, in each functional's own lowest spin, which needn't be the measured ground state.", "starting_surface": "C₁₂₈H₁₆, over 101.2 Å². The slab was cut from the bulk crystal, with 8 atomic layers and a back of H-ended dimers. The lowest 3 layers and their H are held. In r²SCAN+rVV10 this slab is slightly lower with weak magnetic moments, which may be an artefact of the functional.", "search": "Basin hopping with short anneals, on the learned potentials PET-MAD-XS and PET-MAD-S (1.6), which have no spin, tried 4,928 structures, with the added atoms on the surface, in its bonds and beneath it. The lowest structures with other added elements were also tried here, first on a learned potential. The surface's own atoms could move, but none was added or lost. A structure didn't count if a molecule had come off (but for a hydride that hydrogen bonds hold), if two like added atoms had bonded, if one lay among the held atoms, or if it stood over 6 Å above the starting top. DFT calculated 1 of them and relaxed 1, with PET-MAD-S choosing the optimiser's steps. The lowest in this cell needn't be the real surface's form, nor one that it can reach.", "known_errors": "This kind's check against measurements passed for structures, and missed for energies and levels. In r²SCAN+rVV10, 25 bond lengths of adatoms on metals, Si and Ge were off by a mean 1.3% (0.03 Å), and the commonest site was right in all 30 layers, though for I on Ni(100) the lowest structure was a rebuilt one, and not the measured overlayer. It overbound H, O, Cl and I on metals by a mean 12% of the bond to the free atom (0.41 eV in 14 cases, against a mark of 8%), and by 28% in the four with a halogen. On those 14, rev-vdW-DF2 erred by 12% and RPBE by 5%. They take the lowest calculated coverage, which can be below the measured one. In r²SCAN+rVV10, eight changes of a work function, ionisation energy or electron affinity were off by a mean 38% (0.51 eV, against a mark of 25%), and 11 of 12 measured signs were right. The largest error was 87% (2.6 eV), for O on diamond, where the search found a rebuilt layer that the real surface needn't have. No binding energy was checked on a semiconductor. Against nine measured enthalpies of reactions among main-group gases, the bare electronic energies were off by a mean 2% (0.16 eV) in r²SCAN+rVV10, 8% in RPBE, 5% in rev-vdW-DF2 and 2% in HSE06. Against four of tungsten's fluorides, which also lack spin–orbit coupling, r²SCAN+rVV10 overbound by a mean 7% (0.9 eV). Removal energies haven't been checked against measurements, and aren't etch rates. They can jump by several eV between coverages, with how well the hole heals. Of about 1,600 whose remaining atoms another calculation also reached, a fifth were over 10% lower with the rest in its lowest known form. RPBE's removal energies can be far below the others'. In one test each on Si, TiN and HfO₂, relaxing the slabs in RPBE at its own volume raised them by 1, 5 and 19% (up to 0.65 eV), which closed under a fifth of that difference. A second search, twice as hard and from another seed, ended over 0.05 eV a cell above or below the first in 3 of 78 plain overlayers, and in 33 of 76 rebuilt layers. Those 33 differed by a median 3% of the mean reaction energy (0.04 eV), and four by over 10%. On the same structures and one k-point, VASP differed from our DFT code by a mean 0.7% in both 173 reaction energies (0.01 eV) and 100 removal energies (0.03 eV).", "lowest_structure_in_r²SCAN+rVV10": "The added atoms lie on the surface, and break none of its back bonds.", "reaction_energies_eV (negative is downhill)": [{"reaction": "1/2 H₂(g) → H(surface)", "mean_from_the_starting_surface": {"r²SCAN+rVV10": -2.08, "RPBE": -1.88, "rev-vdW-DF2": -1.96, "HSE06": -2.13}, "methods_on_its_sign": "they agree"}, {"reaction": "H(g) → H(surface)", "mean_from_the_starting_surface": {"r²SCAN+rVV10": -4.42, "RPBE": -4.17, "rev-vdW-DF2": -4.39, "HSE06": -4.4}, "methods_on_its_sign": "they agree"}], "taking_off_an_atom": {"about": "The energy to take one atom of the surface into the gas, alone or with ligands from within 5 Å. PET-MAD-S ranked up to 12 unlike atoms that have enough within that reach, mostly with only their own and the nearest others, and DFT relaxed what the easiest of those left behind. That had no further search, so each value is an upper bound on its reaction's energy in this cell. A lone atom was taken from a modified site. Bonds and moves are net changes, since a like atom can drop into the hole. Only these products were tried.", "from_this_surface": [{"leaves_as": "CH(g)", "its_unpaired_electrons_in_r²SCAN+rVV10": 1, "energy_eV": {"r²SCAN+rVV10": 10.11, "RPBE": 9.73, "rev-vdW-DF2": 10.5, "HSE06": 10.54}, "methods_on_the_sign": "they agree", "bonds_cut": {"C–C": 3}, "its_ligands": "It had 1 of its 1 ligand already.", "atoms_tried": 6, "largest_move_of_the_rest_Å": 0.41, "doubts": ["Some of these results are doubtful; see the notes after them."], "notes_on_the_results": {"doubts": ["In r²SCAN+rVV10 the program warned of: unconfirmed state.", "In RPBE the program warned of: unconfirmed state.", "In rev-vdW-DF2 the program warned of: unconfirmed state."]}}, {"leaves_as": "CH₂(g)", "its_unpaired_electrons_in_r²SCAN+rVV10": 2, "energy_eV": {"r²SCAN+rVV10": 10.15, "RPBE": 9.85, "rev-vdW-DF2": 10.71, "HSE06": 10.73}, "methods_on_the_sign": "they agree", "bonds_cut": {"C–C": 3, "C–H": 1}, "its_ligands": "It had 1 of its 2 ligands, and took 1 from other atoms.", "atoms_tried": 6, "largest_move_of_the_rest_Å": 0.43, "doubts": ["Some of these results are doubtful; see the notes after them."], "notes_on_the_results": {"doubts": ["In r²SCAN+rVV10 the program warned of: unconfirmed state.", "In RPBE the program warned of: unconfirmed state.", "In rev-vdW-DF2 the program warned of: unconfirmed state."]}}], "from_the_starting_surface": [{"leaves_as": "C(g)", "its_unpaired_electrons_in_r²SCAN+rVV10": 2, "energy_eV": {"r²SCAN+rVV10": 9.87, "RPBE": 9.75, "rev-vdW-DF2": 10.45, "HSE06": 10.34}, "methods_on_the_sign": "they agree", "bonds_cut": {"C–C": 3}, "atoms_tried": 3, "largest_move_of_the_rest_Å": 0.55, "doubts": ["Some of these results are doubtful; see the notes after them."], "notes_on_the_results": {"doubts": ["In r²SCAN+rVV10 the program warned of: unconfirmed state.", "In RPBE the program warned of: unconfirmed state.", "In rev-vdW-DF2 the program warned of: unconfirmed state."]}}]}, "the_modified_layer": {"about": "All in r²SCAN+rVV10, as means over each group. For the surface's own atoms, two numbers are the values before and after the modification. Bonds are judged by distance. A back bond joins two of the starting surface's atoms, other than H and terminal groups, and counts as broken once it's 25% longer or another atom has gone into it. ICOHP (more negative for a stronger covalent bond, and not a bond energy) and the bond order ICOBI come from our DFT code's own, still provisional projection, and compare only between bonds of the same elements. Bader's charges are left out where their basins are in doubt. Löwdin's depend on the projection, and show only trends.", "added_atoms": [{"atoms": "2 H, bonded to 1 C", "height_over_those_Å": 1.0, "Bader_charge_e": 0.03, "Löwdin_charge_e": 0.21, "H–C": {"length_Å": 1.09, "ICOHP_eV": -8.34, "ICOBI": 0.91}}], "lowest_and_highest_added_atom_over_the_starting_top_Å": [1.1, 1.13], "mean_distance_to_the_nearest_like_added_atom_Å": {"H": 2.48}, "the_surface's_atoms": [{"atoms": "2 C, bonded to 1 H of the added atoms", "rise_Å": 0.13, "Bader_charge_e": [-0.04, 0.03], "change_of_Löwdin_charge_e": -0.14, "size_of_the_Hirshfeld_moment_μB": [0.26, 0.01], "back_bonds_an_atom": {"before": 3.0, "kept": 3.0}, "kept_back_bonds": {"to": "C", "length_Å": [1.469, 1.559], "ICOHP_eV": [-12.84, -10.19], "ICOBI": [1.185, 0.959]}}], "broken_back_bonds_in_the_cell": 0, "the_cell's_net_and_summed_absolute_moments_μB": {"before": [0.0, 4.2], "after": [0.0, 3.5]}}, "levels_eV": {"about": "The edges are the highest filled and lowest empty levels on the mesh, from the vacuum over the top face. The whole slab's are often states of its untreated back. They are a thin slab's, which may be surface states, and aren't the bulk's ionisation energy or electron affinity.", "edges": {"r²SCAN+rVV10": {"before": {"whole_slab": [-5.97, -4.09]}, "after": {"whole_slab": [-5.66, -3.81]}}, "HSE06": {"before": {"whole_slab": [-6.35, -3.8]}, "after": {"whole_slab": [-6.03, -3.49]}}}, "rise_of_the_vacuum_level_over_the_held_atoms'_potential": {"r²SCAN+rVV10": -0.37, "RPBE": -0.38, "rev-vdW-DF2": -0.39, "HSE06": -0.39}}, "other_structures": {"others_that_r²SCAN+rVV10_relaxed_to_within_0.01_to_0.2_eV_a_cell": 0}, "structure": {"about": "Relaxed in r²SCAN+rVV10, in Cartesian Å, and without its 64 deepest atoms.", "cell": [[10.062, 0.0, 0.0], [0.0, 10.062, 0.0], [0.0, 0.0, 27.0]], "added": ["H 0.00 3.77 10.16", "H 0.00 1.28 10.13"], "others": ["C 0.00 3.34 9.16", "C 0.00 1.73 9.14", "C 5.03 3.24 9.03", "C 5.03 8.27 9.03", "C 7.55 8.27 9.03", "C 2.52 8.27 9.03", "C 0.00 8.27 9.03", "C 5.03 1.84 9.02", "C 7.56 3.23 9.01", "C 2.51 3.23 9.01", "C 5.03 6.87 9.01", "C 7.55 6.87 9.01", "C 2.52 6.87 9.01", "C 0.00 6.87 9.01", "C 7.56 1.84 9.00", "C 2.51 1.84 9.00", "C 6.29 3.71 8.35", "C 3.77 3.71 8.35", "C 6.29 8.74 8.35", "C 3.77 8.74 8.35", "C 8.80 8.74 8.35", "C 1.26 8.74 8.35", "C 8.82 3.71 8.34", "C 1.24 3.71 8.34", "C 6.29 1.37 8.33", "C 3.77 1.37 8.33", "C 6.29 6.40 8.33", "C 3.77 6.40 8.33", "C 8.80 6.40 8.32", "C 1.26 6.40 8.32", "C 8.82 1.38 8.31", "C 1.24 1.38 8.31", "C 6.29 5.04 7.54", "C 3.77 5.04 7.54", "C 6.29 0.01 7.54", "C 3.77 0.01 7.54", "C 8.81 5.04 7.53", "C 1.26 5.04 7.53", "C 8.81 0.02 7.53", "C 1.26 0.02 7.53", "C 8.83 2.56 7.30", "C 1.23 2.56 7.30", "C 6.29 2.57 7.28", "C 3.77 2.57 7.28", "C 6.29 7.60 7.28", "C 3.77 7.60 7.28", "C 8.80 7.60 7.28", "C 1.26 7.60 7.28", "C 5.03 5.04 6.60", "C 5.03 0.01 6.60", "C 7.55 5.04 6.60", "C 2.52 5.04 6.60", "C 7.55 0.01 6.60", "C 2.52 0.01 6.60", "C 0.00 5.05 6.59", "C 0.00 0.01 6.59", "C 7.56 2.56 6.45", "C 2.51 2.56 6.45", "C 5.03 7.59 6.44", "C 7.55 7.59 6.44", "C 2.52 7.59 6.44", "C 5.03 2.56 6.44", "C 0.00 7.60 6.44", "C 0.00 2.56 6.44", "C 7.55 1.26 5.68", "C 2.51 1.26 5.68", "C 5.03 6.29 5.68", "C 5.03 1.26 5.68", "C 7.55 6.29 5.68", "C 2.52 6.29 5.68", "C 0.00 6.29 5.68", "C 0.00 1.26 5.68", "C 7.55 3.82 5.57", "C 2.51 3.82 5.57", "C 5.03 8.85 5.57", "C 5.03 3.82 5.56", "C 7.55 8.85 5.56", "C 2.52 8.85 5.56", "C 0.00 3.82 5.56", "C 0.00 8.85 5.56"]}, "run_times": ["r²SCAN+rVV10 relaxation of the starting surface in our DFT code, with other functionals' single points (144 atoms): 2,129 s on 16 vCPUs (AMD EPYC).", "r²SCAN+rVV10 relaxations of a gas in our DFT code, with other functionals' single points, 5 runs (1 to 3 atoms): 29 to 1,543 s each on 8 vCPUs (AMD EPYC).", "relaxations with the treatment undone, on the learned potential PET-MAD-S (1.6): 64 s on 16 vCPUs (Intel Xeon).", "r²SCAN+rVV10 relaxations of the surfaces that products leave behind, in our DFT code, with other functionals' single points, 2 runs (143 to 144 atoms): 2,890 to 9,152 s each on 16 vCPUs (AMD EPYC).", "HSE06 single points in our DFT code, from r²SCAN+rVV10's states, 2 runs (143 to 146 atoms): 88 to 145 s each on one H200.", "basin hopping on the learned potentials PET-MAD-XS and PET-MAD-S (1.6), 2 runs (146 atoms): 1,503 to 1,805 s each on 16 vCPUs (AMD EPYC, Intel Xeon).", "r²SCAN+rVV10 relaxations of a coverage's candidates in our DFT code, with other functionals' single points (146 atoms): 1,996 s on 16 vCPUs (AMD EPYC).", "relaxations with a learned potential, and not DFT (146 atoms): 1 s on one shared H100.", "a look for atoms to remove, on the learned potential PET-MAD-S (1.6): 67 s on 16 vCPUs (Intel Xeon)."]}